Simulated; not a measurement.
{"formula": "RbSrSiO3(OH)", "space_group": "P2_1", "property": "refractive index and optical absorption", "method": {"name": "r²SCAN by independent particles, moved to HSE06's gap, without excitons, local fields, phonons or spin–orbit coupling", "program": "dft", "known_error": "In our tests on 54 crystals with direct gaps over 1.2 eV, it missed the refractive index measured below the gap by 3% on average, while Abbe numbers were about a quarter too high, and absorption near the edge was often only half the measured."}, "notes": ["The remaining notes are on the crystal's structure and ground state.", "The gap in r²SCAN is typically 20 to 30% too narrow, by our tests."], "values": {"refractive_index_at_long_wavelengths": 1.62, "electronic_permittivity": 2.63, "refractive_index_at_589_nm": 1.64, "birefringence_at_long_wavelengths": 0.009, "birefringence_at_589_nm": 0.009, "abbe_number": 65, "onset_of_direct_absorption_at_1_per_μm_eV": 6.67, "onset_above_band_gap_eV": 0.93, "onset_of_direct_absorption_at_10_per_μm_eV": 7.34, "direct_absorption_at_589_nm_per_μm": 0, "efficiency_of_an_ideal_solar_cell_0.5_μm_thick_by_direct_absorption_percent": 0.0}, "structure": {"cell": {"a": 5.785, "b": 7.822, "c": 5.822, "beta": 118.87}, "sites": [["Rb", "2a", 0.1416, 0, 0.2829], ["Sr", "2a", 0.4886, 0.2559, 0.9931], ["H", "2a", 0.0081, 0.2758, 0.4576], ["Si", "2a", 0.1865, 0.5154, 0.3746], ["O", "2a", 0.0095, 0.8374, 0.7016], ["O", "2a", 0.0264, 0.1709, 0.7141], ["O", "2a", 0.3515, 0.508, 0.2155], ["O", "2a", 0.373, 0.5105, 0.6912]], "relaxed_in": "r²SCAN", "starting_structure": "a calculated one from the Materials Project"}, "ground_state": {"method": "r²SCAN", "program": "dft", "energy_above_hull_meV_per_atom": 24, "magnetic_order": "none"}, "notes_on_the_results": {"notes": ["Every transition is moved up by 1.06 eV, which makes the least direct gap 5.74 eV, as in HSE06. That is also its band gap.", "The transition across r²SCAN's least direct gap, at Γ, is weak: its Kane energy 2|p|²/m is 0.04 eV, as a mean over polarisations. That is summed over the 2 transitions within about 0.03 eV of the lowest. The first transition at that point whose mean Kane energy is 1 eV or more lies 0.95 eV higher.", "Direct absorption that is under 1 per μm, but can still matter in a thick piece, begins at the least direct gap of 5.74 eV.", "The polarisations' onsets lie close together: their spread, from where one reaches 1 per μm to where all do, is 0.03 eV.", "Up to 13 eV, the mean ε₂, smoothed by 0.1 eV, has a peak of 2.8 at 10.3 eV.", "The onsets share the error of HSE06's gap. In our tests on crystals other than halides to which it gave 4 to 6 eV, HSE06 missed 14 measured band gaps by 0.4 eV on average, nearly always too narrow, and 28 edges of absorption by as much, either way."]}, "run_times": {"this_property": ["HSE06 single point with band energies (16 atoms, 24 k-points, bands at 4 k-points): 26 s on 16 vCPUs (Intel Xeon).", "r²SCAN single point with independent-particle optics (16 atoms, 90 k-points, 108 bands, k·p interpolation between the k-points): 2.2 min on 4 vCPUs (Intel Xeon).", "r²SCAN single point with independent-particle optics (16 atoms, 90 k-points, 1 k-point for the optics, 41 empty bands): 49 s on 4 vCPUs (Intel Xeon).", "Together these used 19 vCPU-minutes."]}}